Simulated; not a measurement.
{"formula": "GdFe4P12", "space_group": "Im-3", "property": "relaxed structure and formation energy", "method": {"name": "r²SCAN", "program": "dft", "known_error": "On compounds other than oxides and halides in our tests, it missed measured formation enthalpies by 0.06 eV per atom and volumes by 1.6% on average. Its competing phases and elements may have used one too. Put on one zero, their energies agreed within 0.13 meV per atom in nine of ten, but about one magnetic run in fifty ended in another state."}, "notes": ["A learned potential took the relaxation's first steps, and DFT finished it. No distortion of lower symmetry was looked for, except any that an order of spins or orbitals brings, so the crystal may be unstable against one.", "The hull is built from a list of measured and predicted phases of these elements, in the same method. Most of those were relaxed by a learned potential and then loosely by DFT, which in a few left the potential's cell as it was.", "In our tests the cohesive energies of 22 transition metals missed by 0.4 eV per atom on average, and a compound carries its elements' errors in proportion.", "The states at the Fermi level are averaged over about 0.1 eV.", "Our list of phases has no other structure of this formula, so none was compared.", "r²SCAN puts the magnetic metals Cr, Fe and Co too low in energy beside many of their compounds, so one that has been made can seem unstable, most of all where that element is among its competing phases. In our tests, the formation energies of CoSb, Co₂P, Zr₂Co, HfCo₂, FeGe, FeSi and Cr₃Si lay about 0.1 to 0.2 eV per atom above measured ones, but those of Pt's alloys with Cr or Fe (CrPt₃, FePt, FePt₃ and Fe₃Pt) lay about as far below.", "r²SCAN can choose the wrong magnetic order in a metal."], "structure": {"cell": {"a": 7.765}, "sites": [["Gd", "2a", 0, 0, 0], ["Fe", "8c", 0.25, 0.25, 0.25], ["P", "24g", 0, 0.1501, 0.3522]], "relaxed_in": "r²SCAN", "before_relaxation": {"source": "a measured one from the Crystallography Open Database", "space_group": "Im-3", "cell": {"a": 7.795}, "sites": [["Gd", "2a", 0, 0, 0], ["Fe", "8c", 0.25, 0.25, 0.25], ["P", "24g", 0, 0.1492, 0.3527]]}}, "values": {"formation_energy_eV_per_atom": -0.542, "energy_above_hull_meV_per_atom": 16, "cohesive_energy_eV_per_atom": 4.27, "band_gap_eV": 0.0, "states_at_fermi_level_per_eV_per_atom": 0.29, "unenhanced_sommerfeld_coefficient_mJ_per_K2_per_mol_of_atoms": 0.68, "density_g_per_cm3": 5.34, "volume_Å3_per_atom": 13.77, "magnetic_order": "ferromagnetic", "kind_of_order_is_decided_in_this_method": true, "net_moment_μB_per_formula_unit": 6.29, "dimensions_of_bonding": 3, "is_polar": false, "nearest_neighbours_Å": {"Fe–P": 2.24, "Gd–P": 2.97}, "neighbours": {"Gd": "12 P at 2.97 Å and 8 Fe at 3.36 Å [distorted GdP₁₂ icosahedron]", "Fe": "6 P at 2.24 Å and 2 Gd at 3.36 Å [FeP₆ octahedron, angles 83 to 97°]", "P": "2 Fe at 2.24 Å, 2 P at 2.30 and 2.33 Å and 1 Gd at 2.97 Å"}, "shortest_distances_of_other_pairs_Å": {"Fe–Fe": 3.88}, "lowest_mixture_of_other_formulas": [{"formula": "FeP2", "space_group": "Pnnm", "share_of_atoms": 0.441, "formation_energy_eV_per_atom": -0.433, "structure_is_from": "the Materials Project"}, {"formula": "FeP4", "space_group": "C2/c", "share_of_atoms": 0.441, "formation_energy_eV_per_atom": -0.353, "structure_is_from": "the Materials Project"}, {"formula": "GdP", "space_group": "Fm-3m", "share_of_atoms": 0.118, "formation_energy_eV_per_atom": -1.79, "structure_is_from": "the Materials Project"}], "energy_above_that_mixture_meV_per_atom": 16}, "measured": ["Measured at an unlisted temperature: a = 7.795 Å (Jeitschko et al., Zeitschrift für anorganische und allgemeine Chemie 626, 1112, 2000; COD 1526476). The relaxed volume is 1.1% smaller. In the measured cell, the relaxed fractional coordinates put every atom within 0.01 Å of its measured place.", "The measured magnetic order of its Gd atoms is ferromagnetic, at low temperature (Jeitschko et al., Zeitschrift für anorganische und allgemeine Chemie, 2000).", "The measured Curie temperature of its Gd atoms is 22 ± 5 K (Jeitschko et al., Zeitschrift für anorganische und allgemeine Chemie, 2000).", "A real order can be non-collinear, or repeat over a longer distance than any of the few arrangements that are calculated.", "Measured: volume 13.93 Å³/atom (diffraction)."], "notes_on_the_results": {"notes": ["Through its 12 P, Gd shares faces with 8 Fe. Through its 6 P, Fe shares faces with 2 Gd, and corners with 6 Fe (Fe–P–Fe 120°).", "The formation energy is relative to ferromagnetic hcp Gd, ferromagnetic bcc Fe and black P (measured enthalpies usually start from red P or else from white P, which lies higher).", "The relaxed crystal is itself among the listed phases, one from the Materials Project, and the Materials Project or the COD lists a sample in its space group."]}, "run_times": {"relaxation_and_ground_state": ["r²SCAN single point, 2 runs (17 atoms, spin-polarised): 16 s (6×6×6 k-mesh, light settings) and 17 s (4×4×4 k-mesh) on 4 vCPUs (AMD EPYC).", "r²SCAN single point, 10 runs (spin-polarised): from 7 s (17 atoms, 256 k-points, light settings) to 77 s (68 atoms, 64 k-points, light settings) on 16 vCPUs (AMD EPYC), summing to 4.5 min.", "r²SCAN relaxation, 2 runs (spin-polarised): 17 s (17 atoms, 6×6×6 k-mesh, 5 steps) and 22 s (34 atoms, 5×5×5 k-mesh, 4 steps) on 16 vCPUs (AMD EPYC).", "r²SCAN single point (17 atoms, 6×6×6 k-mesh, spin-polarised, light settings): 27 s on 16 vCPUs (AMD EPYC).", "r²SCAN single point with band energies (17 atoms, 8×8×8 k-mesh, bands at 57 k-points, spin-polarised): 15 s on 16 vCPUs (AMD EPYC).", "Together these used 96 vCPU-minutes."]}}